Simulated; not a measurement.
{"title": "Diffusion of Sb through HfN, by Hf vacancies", "series": ["Guests in HfN, on the Hf site", "Sb in conducting nitrides, on a metal's site"], "method": "Plane-wave PAW DFT in our DFT code, in a neutral periodic cell of the ideal crystal, of fixed size, at 0 K, with no zero-point energy or spin–orbit coupling. The learned potential PET-OMat-S 1.0 proposed starting structures, and gives none of the values. r²SCAN relaxed them with quicker settings: a 2×2×2 k-mesh, a smearing of 0.2 eV, coarser grids, larger cores for a host's late metals, and plane waves that fade out around 390 eV. r²SCAN's energies are single points at those structures, on a 6×6×6 mesh (interpolated from a coarser one) with that cutoff at 510 eV and a search for lower electronic and magnetic states, and are extrapolated from a smearing of 0.1 eV to none. PBEsol, RPBE and optB86b-vdW gave single points on the coarse mesh, with spin only where r²SCAN has moments and with those structures stretched to each one's own lattice, and take r²SCAN's correction for the mesh.", "search": "The potential found 13 forms and tried 109 paths between them. r²SCAN then made 14 relaxations, screened the saddles that could matter by single points, and made 4 climbing-image elastic bands, from bent starts. No saddle's vibrations were calculated. The search allows one vacancy, within 5.8 Å of the guest, and at most one host atom on a wrong site, so it leaves out clusters of vacancies. This is diffusion through the perfect lattice, while in a real film grain boundaries are often much faster.", "definitions": "The migration barrier is the highest saddle of the lowest path found on which the guest can travel without end, over the defect's lowest form. The pair has to travel as a whole, so the vacancy must also get round the guest, or leave it and come back. A binding energy is positive where the two attract. The activation energies are the highest saddle over the lone guest on its site, with and without the cost of making the vacancy, and hold at low temperature while few guests are paired. But where a vacancy costs less than the binding energy, most guests on these sites are paired in equilibrium, so the one with equilibrium vacancies counts from the pair, and equals the migration barrier. Clusters aren't allowed for. A guest that prefers another sort of site has to pay that difference too. A removed host atom goes to a reservoir at either of two limits. Each is where the host meets that pure element (hexagonal close-packed Hf; N₂ gas) or, if that comes first, where the other element's vacancies cost nothing. Each method has its own limits, which are named as in r²SCAN. These are outer bounds, which ignore antisites, the host's other compounds and any that the guest would form. A relaxation volume is by how much the defect would swell a free crystal, and directions are on the conventional cell's three axes.", "known_errors": "Against measurements, the main method's activation energies with equilibrium vacancies, taken at a pure element's chemical potential or midway between the two and not at these records' narrower limits, were 51% off on average (2.25 eV, and at worst 101% too high, for Mo in MoSi₂) for 10 cases in TiC, ZrC, NbC, NiAl, MoSi₂, TiSi₂, CoSi₂ and TiN, and 9 were too high. That misses our mark for the values. The other functionals erred alike. The cell's size and the search's limits explain a part. The rest, which wasn't tested, is probably that real samples are off stoichiometry, and diffuse by clusters of defects or along boundaries. So diffusion in a real film may be many decades faster. The barrier wasn't checked apart from the other terms. In tests, a final mesh 1.6 times as dense moved 9 barriers by 0.01 eV on average (0.4% of their size, and 0.03 eV at most), and 21 vacancies' formation energies by 0.03 eV on average (1.4% of their size, and 0.13 eV at most). Cells of twice the size moved 14 barriers by 0.09 eV on average (3.0% of their size, and 0.39 eV at most), and 12 vacancies' formation energies by 0.07 eV on average (2.3% of their size, and 0.29 eV at most). VASP in our DFT code's place moved 7 barriers by 0.01 eV on average (0.3% of their size, and 0.02 eV at most), and 4 vacancies' formation energies by 0.01 eV on average (0.3% of their size, and 0.02 eV at most). The search can miss a lower path or form. Of 53 routes that a test searched again, twice as hard and with other potentials, 4 ended with a saddle or a resting form over 0.1 eV lower, and 2 with one that much higher, by up to 23% of the barrier. Binding energies are less sure in proportion. The denser mesh moved 7 of them by 0.03 eV on average (9% of their size, and 0.06 eV at most), and the larger cells moved 10 by 0.04 eV (10%, and 0.14 eV at most).", "host": {"name": "HfN", "structure": "rock salt", "space_group": "Fm-3m (225)", "r²SCAN lattice constants, Å": [4.526, 4.526, 4.526], "r²SCAN bulk modulus, GPa": 282, "supercell": "128 sites, at least 12.8 Å from their images", "formation energy, eV per atom": {"r²SCAN": -1.88, "PBEsol": -1.88, "RPBE": -1.46, "optB86b-vdW": -1.88}, "r²SCAN mean Bader charges, e": {"Hf": 2.02, "N": -2.02}, "r²SCAN chemical potentials, in eV from the pure elements'": {"Hf-rich (where N vacancies cost nothing)": {"Hf": -0.43, "N": -3.33}, "N-rich (where Hf vacancies cost nothing)": {"Hf": -1.31, "N": -2.44}}}, "values": {"migration barrier, eV": {"r²SCAN": 3.69, "PBEsol": 4.05, "RPBE": 3.5, "optB86b-vdW": 3.92}, "vacancy's formation energy, eV": {"against pure Hf": {"r²SCAN": 1.31, "PBEsol": 2.24, "RPBE": 1.14, "optB86b-vdW": 1.97}, "Hf-rich (where N vacancies cost nothing)": {"r²SCAN": 0.89, "PBEsol": 1.9, "RPBE": 0.77, "optB86b-vdW": 1.66}, "N-rich (where Hf vacancies cost nothing)": {"r²SCAN": 0.0, "PBEsol": 0.0, "RPBE": 0.0, "optB86b-vdW": 0.0}}, "activation energy with equilibrium vacancies, eV": {"Hf-rich (where N vacancies cost nothing)": {"r²SCAN": 4.1, "PBEsol": 5.87, "RPBE": 3.96, "optB86b-vdW": 5.39}, "N-rich (where Hf vacancies cost nothing)": {"r²SCAN": 3.69, "PBEsol": 4.05, "RPBE": 3.5, "optB86b-vdW": 3.92}}, "binding energy of the lowest pair, eV": {"r²SCAN": 0.48, "PBEsol": 0.08, "RPBE": 0.3, "optB86b-vdW": 0.19}, "activation energy at a fixed concentration of vacancies, eV": {"r²SCAN": 3.22, "PBEsol": 3.97, "RPBE": 3.2, "optB86b-vdW": 3.73}, "r²SCAN binding energy of a pair 5.54 Å apart, partly with the quicker settings, eV": 0.04, "the path's highest hop that moves the guest": {"in which": "the guest moves 1.88 Å", "its top over the lowest pair, eV": {"r²SCAN": 0.98, "PBEsol": 1.36, "RPBE": 1.11, "optB86b-vdW": 1.25}}, "directions": "That barrier is for travel in all three dimensions.", "agreement": "r²SCAN, PBEsol, RPBE and optB86b-vdW put the migration barrier from 3.50 to 4.05 eV, a spread of 15% of r²SCAN's value."}, "rates": {"about": "Each is log₁₀ of a rate in s⁻¹, as ν exp(−E/kT) with that functional's energy. ν is 3.3 THz, the frequency in a sine-shaped well of the limiting hop's r²SCAN height, length and mass. That leaves out the entropy and the number of equivalent hops, which can add two or more decades, and an error of 0.1 eV is 0.75 decades at 400 °C.", "one pair's passages over the highest saddle": {"100 °C": {"r²SCAN": -37.4, "PBEsol": -42.2, "RPBE": -34.8, "optB86b-vdW": -40.5}, "400 °C": {"r²SCAN": -15.1, "PBEsol": -17.8, "RPBE": -13.7, "optB86b-vdW": -16.9}, "800 °C": {"r²SCAN": -4.8, "PBEsol": -6.5, "RPBE": -3.9, "optB86b-vdW": -5.9}}}, "the lowest form, in r²SCAN": {"form": "The guest is on a site of Hf, 0.66 Å from its centre. Empty site: Hf (2.5 Å from the guest).", "guest's nearest atoms' distances, Å": {"N": [2.11, 2.11, 2.61, 2.61]}, "guest's Bader charge, e": 0.91, "guest's Bader volume, Å³": 17.3, "guest's moment, μB": 0.0, "relaxation volume, Å³": 7.1, "atoms around the guest (x y z from it, Å)": "N -0.01 2.03 -0.60; N -0.01 -0.60 2.03; N 2.48 -0.55 -0.55; N -2.48 -0.56 -0.56; N -0.01 -0.48 -2.79; N -0.01 -2.79 -0.48; Hf 2.25 1.79 -0.41; Hf 2.25 -0.41 1.79; Hf -2.26 -0.41 1.79; Hf -2.26 1.79 -0.41; Hf -0.01 -2.79 1.78; Hf -0.01 1.78 -2.79; N 2.34 1.81 1.81; N -2.35 1.81 1.81"}, "the highest saddle, in r²SCAN": {"on a hop in which": "an atom of Hf moves 3.11 Å", "that atom's nearest atoms' distances, Å": {"N": [1.97, 2.09, 2.21, 2.21]}, "guest's nearest atoms' distances, Å": {"N": [2.18, 2.32, 2.32, 2.75, 2.75], "Hf": [2.7, 2.73, 2.73]}, "guest's Bader charge, e": 0.34, "guest's Bader volume, Å³": 17.2, "guest's moment, μB": 0.0, "relaxation volume, Å³": 15.1, "atoms around the guest (x y z from it, Å)": "N 0.43 0.43 -2.09; N 0.27 -2.23 0.61; N -2.23 0.27 0.61; Hf 1.27 1.26 2.02; Hf -2.01 0.28 -1.82; Hf 0.28 -2.01 -1.82; N 2.67 0.44 0.52; N 0.44 2.67 0.52; Hf -2.03 -2.03 0.45; N 0.05 0.05 2.99; Hf 0.27 2.59 -1.82; Hf -1.89 2.51 0.50; Hf 2.51 -1.89 0.50; Hf 2.59 0.27 -1.82; N -2.02 -2.02 -1.85; Hf 0.31 -2.05 2.76; Hf -2.05 0.31 2.77"}, "path": {"about": "Energies here are r²SCAN's with the quicker settings, over form A, which is the lowest with the final ones. These hops can be repeated without end, and each round advances the guest by 1.6 Å along [1 0 1] on average.", "forms": {"A": {"energy, eV": 0.0, "form": "The guest is on a site of Hf, 0.66 Å from its centre. Empty site: Hf (2.5 Å from the guest)."}}, "hops": [{"from": "A", "to": "A", "in which": "an atom of Hf moves 3.11 Å", "top, eV": 3.8}, {"from": "A", "to": "A", "in which": "the guest moves 1.88 Å", "top, eV": 1.12}]}, "run_times": ["r²SCAN relaxation of the perfect supercell, in our DFT code (128 atoms): 129 s on 16 vCPUs (AMD EPYC).", "r²SCAN single points at the full cutoff, on the fine mesh with a search for lower electronic states, and on the coarse mesh, in our DFT code, 5 runs (127 to 128 atoms): 47 to 62 s each on one H100.", "single points in PBEsol, RPBE, optB86b-vdW, in our DFT code, 2 runs (127 to 128 atoms): 206 to 272 s each on 8 vCPUs (AMD EPYC).", "relaxations of a reference crystal or molecule in each functional, in our DFT code, 8 runs (2 to 6 atoms): 8 to 54 s each on 8 vCPUs (AMD EPYC).", "a search for forms and paths with the learned potential PET-OMat-S 1.0, which only proposes structures (127 atoms): 1,354 s on 8 vCPUs (AMD EPYC).", "a stretch of the search for the lowest path, which is many r²SCAN relaxations and elastic bands, in our DFT code (127 atoms): 237 s on one H100.", "single points in PBEsol, RPBE, optB86b-vdW, in our DFT code, 2 runs (127 to 128 atoms): 15 to 69 s each on one H100.", "a search for single sites' forms with the learned potential PET-OMat-S 1.0, which only proposes structures, 2 runs (127 to 128 atoms): 67 to 274 s each on 4 vCPUs (AMD EPYC, Intel Xeon).", "r²SCAN relaxations of one site, in our DFT code, 2 runs (127 to 128 atoms): 121 to 288 s each on 8 vCPUs (AMD EPYC, Intel Xeon 6975P-C).", "r²SCAN single points at the full cutoff, on the fine mesh with a search for lower electronic states, and on the coarse mesh, in our DFT code (127 atoms): 830 s on 32 vCPUs (Intel Xeon)."]}